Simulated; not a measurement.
{"formula": "Li2TiGeO5", "space_group": "P4/nmm", "property": "cell", "units": {"volume": "Å³ per atom", "a": "Å", "c": "Å"}, "notes": ["A calculated cell leaves out zero-point and thermal expansion, unless its method names them.", "The starting structure is a calculated one from the Materials Project, with 18 atoms in the primitive cell.", "A method without structure_from relaxed the crystal itself. Its time sums all of its runs on this crystal, with any search of magnetic orders. A method with structure_from starts from that ground state, whose runs its time leaves out, and so does one with relaxed_again_from, which then relaxes the crystal by its own method. Runs on elements and free atoms, which many crystals share, are mostly left out too. Machines differ, so like runs' times can differ severalfold. K-points are counted before symmetry."], "calculated": {"the local density approximation": [{"method": "LDA", "program": "dft", "values": {"volume": 10.24, "a": 6.572, "c": 4.27}, "vCPU_hours": 0.057, "longest_run": "LDA single point with band energies (18 atoms, 48 k-points, bands at 60 k-points): 12 s on 4 vCPUs (Intel Xeon)"}], "GGAs": [{"method": "BLYP", "program": "dft", "values": {"volume": 11.44, "a": 6.704, "c": 4.579}, "vCPU_hours": 0.057, "longest_run": "BLYP relaxation (18 atoms, 48 k-points, 7 steps): 16 s on 4 vCPUs (Intel Xeon)"}, {"method": "PBE", "program": "dft", "values": {"volume": 11.16, "a": 6.653, "c": 4.537}, "vCPU_hours": 0.057, "longest_run": "PBE single point (18 atoms, 180 k-points): 12 s on 4 vCPUs (Intel Xeon)"}, {"method": "PBEsol", "program": "dft", "values": {"volume": 10.73, "a": 6.604, "c": 4.427}, "vCPU_hours": 0.068, "longest_run": "PBEsol single point with band energies (18 atoms, 48 k-points, bands at 60 k-points): 12 s on 4 vCPUs (Intel Xeon)"}, {"method": "revPBE", "program": "dft", "values": {"volume": 11.52, "a": 6.685, "c": 4.64}, "vCPU_hours": 0.062, "longest_run": "revPBE relaxation (18 atoms, 48 k-points, 7 steps): 15 s on 4 vCPUs (Intel Xeon)"}, {"method": "RPBE", "program": "dft", "values": {"volume": 11.61, "a": 6.696, "c": 4.661}, "vCPU_hours": 0.062, "longest_run": "RPBE single point with band energies (18 atoms, 48 k-points, bands at 54 k-points): 14 s on 4 vCPUs (Intel Xeon)"}], "GGAs with dispersion forces": [{"method": "PBE+D3", "program": "dft", "values": {"volume": 10.78, "a": 6.623, "c": 4.424}, "vCPU_hours": 0.071, "longest_run": "PBE+D3 relaxation (18 atoms, 48 k-points, 7 steps): 14 s on 4 vCPUs (Intel Xeon)"}, {"method": "revPBE+D3", "program": "dft", "values": {"volume": 10.76, "a": 6.619, "c": 4.422}, "vCPU_hours": 0.067, "longest_run": "revPBE+D3 relaxation (18 atoms, 48 k-points, 7 steps): 14 s on 4 vCPUs (Intel Xeon)"}], "meta-GGAs": [{"method": "r²SCAN", "program": "dft", "values": {"volume": 10.73, "a": 6.603, "c": 4.432}, "vCPU_hours": 0.076, "longest_run": "r²SCAN single point (18 atoms, 48 k-points, spin-polarised): 15 s on 4 vCPUs (Intel Xeon)"}, {"method": "r²SCAN+D3", "program": "dft", "values": {"volume": 10.57, "a": 6.591, "c": 4.381}, "vCPU_hours": 0.08, "longest_run": "r²SCAN+D3 single point with band energies (18 atoms, 48 k-points, bands at 60 k-points): 17 s on 4 vCPUs (Intel Xeon)"}, {"method": "r²SCAN+D4", "program": "dft", "values": {"volume": 10.64, "a": 6.595, "c": 4.403}, "vCPU_hours": 0.087, "longest_run": "r²SCAN+D4 single point (18 atoms, 48 k-points, spin-polarised): 16 s on 4 vCPUs (Intel Xeon)"}, {"method": "r²SCAN+rVV10", "program": "dft", "values": {"volume": 10.61, "a": 6.595, "c": 4.39}, "vCPU_hours": 0.088, "longest_run": "r²SCAN+rVV10 single point (18 atoms, 48 k-points, spin-polarised): 16 s on 4 vCPUs (Intel Xeon)"}], "hybrid functionals": [{"method": "B3LYP", "program": "dft", "values": {"volume": 11.0, "a": 6.638, "c": 4.495}, "vCPU_hours": 0.52, "longest_run": "B3LYP relaxation (18 atoms, 16 k-points, 7 steps): 84 s on 16 vCPUs (Intel Xeon)"}, {"method": "HSE06", "program": "dft", "values": {"volume": 10.76, "a": 6.591, "c": 4.456}, "vCPU_hours": 0.32, "longest_run": "HSE06 relaxation (18 atoms, 16 k-points, 6 steps): 33 s on 16 vCPUs (AMD EPYC)"}, {"method": "HSE06+D3", "program": "dft", "values": {"volume": 10.37, "a": 6.564, "c": 4.331}, "vCPU_hours": 0.71, "longest_run": "HSE06+D3 relaxation (18 atoms, 16 k-points, 7 steps): 94 s on 16 vCPUs (Intel Xeon)"}, {"method": "HSEsol", "program": "dft", "values": {"volume": 10.46, "a": 6.561, "c": 4.375}, "vCPU_hours": 1.3, "longest_run": "HSEsol relaxation (18 atoms, 16 k-points, 6 steps): 3.8 min on 16 vCPUs (Intel Xeon)"}, {"method": "PBE0", "program": "dft", "values": {"volume": 10.74, "a": 6.591, "c": 4.451}, "vCPU_hours": 0.44, "longest_run": "PBE0 single point with band energies (18 atoms, 45 k-points, bands at 5 k-points): 52 s on 16 vCPUs (Intel Xeon)"}, {"method": "r²SCAN0", "program": "dft", "values": {"volume": 10.51, "a": 6.568, "c": 4.387}, "vCPU_hours": 0.31, "longest_run": "r²SCAN0 relaxation (18 atoms, 16 k-points, 8 steps): 26 s on 16 vCPUs (AMD EPYC)"}, {"method": "r²SCANh", "program": "dft", "values": {"volume": 10.65, "a": 6.584, "c": 4.422}, "vCPU_hours": 0.29, "longest_run": "r²SCANh single point with band energies (18 atoms, 45 k-points, bands at 5 k-points): 23 s on 16 vCPUs (Intel Xeon)"}]}}